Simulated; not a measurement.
{"formula": "Bi12GeO20", "space_group": "I23", "property": "piezoelectric response", "method": {"name": "r²SCAN, from the Berry phases and stresses of strained cells, the Born charges and the vibrations at Γ, at 0 K", "program": "dft", "known_error": "In our tests of r²SCAN on three crystals like wurtzite, d₃₃ was 2 to 20% from the measured one, and a soft crystal's coefficients, or those whose electrons' and atoms' parts largely cancel, can be much further off."}, "notes": ["The coefficients are the independent ones of one domain, in Voigt's notation, with x along a and y in the plane of a and b. e is for a held strain, and d for a free crystal.", "The values leave out spin–orbit coupling.", "The remaining notes are on the crystal's structure and ground state.", "With spin–orbit coupling a gap in r²SCAN is usually too narrow, so it needn't be nearer the real one than the gap without."], "caution": "The crystal's structure or ground state is in some doubt; see the notes after the results.", "values": {"largest_longitudinal_e_C_per_m2": 1.25, "largest_longitudinal_d_pC_per_N": 24.7, "largest_shear_d_pC_per_N": 42.8, "size_of_hydrostatic_d_pC_per_N": 0.0, "largest_longitudinal_g_mV_m_per_N": 65.4, "largest_thickness_coupling_k2_percent": 4.7, "largest_shear_thickness_coupling_k2_percent": 12.3, "largest_clamped_film_e31f_C_per_m2": 1.48, "largest_harvesting_figure_GPa": 6.3, "e_C_per_m2": {"e14": -1.08}, "d_pC_per_N": {"d14": -42.8}, "elastic_constants_GPa": {"C11": 129, "C12": 29.7, "C44": 25.3}}, "measured": ["Measured: C11 128 GPa (single crystal, 300 K).", "Measured: C11 128.48 GPa (single crystal, 300 K).", "Measured: C12 30.5 GPa (single crystal, constant electric field).", "Measured: C12 30.5 GPa (single crystal, 300 K).", "Measured: C12 30.5 GPa (point group 23, single crystal).", "Measured: C44 25.5 GPa (cubic, single crystal).", "Measured: C44 25.52 GPa (single crystal, 300 K).", "Measured: C44 24.9 GPa (cubic, single crystal, 298 K).", "Measured: piezoelectric coefficient d14 37.6 pC/N (single crystal).", "Measured: piezoelectric coefficient d14 37.58 pC/N.", "Measured: piezoelectric coefficient d14 33.9 pC/N (sillenite, single crystal).", "Measured: piezoelectric coefficient e14 0.99 C/m² (single crystal, 300 K).", "Measured: piezoelectric coefficient e14 0.983 C/m² (single crystal)."], "structure": {"cell": {"a": 10.191}, "sites": [["Bi", "24f", 0.0165, 0.1762, 0.6813], ["Ge", "2a", 0, 0, 0], ["O", "8c", 0.1003, 0.1003, 0.1003], ["O", "8c", 0.3049, 0.3049, 0.3049], ["O", "24f", 0.0127, 0.3663, 0.2515]], "relaxed_in": "r²SCAN", "starting_structure": "a measured one from the Crystallography Open Database"}, "ground_state": {"method": "r²SCAN", "program": "dft", "energy_above_hull_meV_per_atom": 0, "magnetic_order": "none"}, "notes_on_the_results": {"notes": ["The longitudinal e is largest in size along [111], at −1.25 C/m². Of that, −0.09 comes from the electrons with the atoms held, and −1.16 from the atoms' shifts.", "A plate's most nearly longitudinal thickness vibration has a coupling k² of up to 4.7%, with the plate's normal along [111]. Along it, the static permittivity with the cell held is 37.5, and the stiffness against stretching is 96 GPa. A shear thickness vibration's k² is up to 12.3%, with the normal along (x, y, z) = (0.71, 0.00, 0.71).", "In a film that its substrate holds in the plane, the transverse coefficient e₃₁,f, which is the charge on its faces for a stretch in the plane, is up to 1.48 C/m² in size, with the film's normal along (x, y, z) = (0.40, 0.40, 0.82). The harvesting figure e₃₁,f²/ε is up to 6.3 GPa, with the normal along (x, y, z) = (0.40, 0.40, 0.82), where the film's relative permittivity is 39.8.", "In size, the largest longitudinal d is 24.7 pC/N, along [111]. The largest voltage coefficient g of a plate with electrodes on its faces, which is d over the free crystal's permittivity, both along its normal, is 65.4 mV m/N, along [111]. The largest shear coefficient of any cut is 42.8 pC/N in size, with the field along [001], and the shear in the plane normal to the field. The crystal isn't polar, so an equal pressure on all sides gives no polarisation.", "The remaining notes are on the crystal's structure and ground state.", "The ground state's band edges weren't searched for again with spin–orbit coupling, so its gap with that may be too wide.", "Without spin–orbit coupling, a wide gap in r²SCAN of an oxide of Bi is typically within about 10% of the measured edge of absorption."]}, "run_times": {"this_property": ["r²SCAN DFPT Γ-point phonons, permittivity and Born charges with their ground state (33 atoms, 3×3×3 k-mesh, 4×4×4 k-mesh for the field's response in a reduced basis): 20 min on 16 vCPUs (Intel Xeon).", "r²SCAN single point with Berry-phase polarisation, 3 runs (33 atoms, 3×3×3 k-mesh): 2.5 to 5.6 min each on 4 vCPUs (Intel Xeon), summing to 14 min.", "Together these used 6.3 vCPU-hours."]}}